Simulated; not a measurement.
{"series": "Exchange of hydroxide, oxide or water for H₄SiO₄, to give Sn(IV) with n × silicate, at a net charge of 0", "what_changes": "the number of ligands, n", "about": "These values are gathered from the members' own records, and the series may have further members that aren't given here. A pair of members is compared in the methods that have both. The methods disagree on it if two put it in opposite orders, each by more than any stated margin, and it's otherwise too close to tell if one is within that margin. Signs are counted likewise. A percentage is null where the mean size is within the margin. Agreement between methods doesn't show that they're right.", "quantities": [{"quantity": "log₁₀ K of exchange, with 12 outer waters", "methods_and_checks": ["Single points in def2-TZVPD and SMD water, with any CCSD(T) in a local approximation (DLPNO) and near its basis limit, on B3LYP-D4's structures and vibrations of the lowest forms that a learned potential proposed, at 25 °C. Any CCSD(T) has ωB97M-V's outer waters. All methods share their arrangements, which scatter by about 6 kJ/mol a solute, so small differences between members may be chance. We found too few measured constants of this sort to check it. As a rough guide, this is the check of our binding constants. Against 553 binding constants that were measured, or follow from measured constants, ωB97M-V's values with 12 outer waters were 2.5 powers of ten off on average (50% of their mean size), with a mean error of +1.8."], "members": [{"member": "n = 1", "note": "[Sn(OH)₄(H₂O)₂] + H₄SiO₄ ⇌ [Sn(H₃SiO₄)(OH)₃(H₂O)₂] + H₂O.", "ωB97M-V": 0.7, "PBE0-D3(BJ)": -0.1, "r²SCAN-D4": -1.2, "CCSD(T)": 0.8}, {"member": "n = 2", "note": "[Sn(H₃SiO₄)(OH)₃(H₂O)₂] + H₄SiO₄ ⇌ [Sn(H₃SiO₄)₂(OH)₂(H₂O)₂] + H₂O.", "ωB97M-V": 3.2, "PBE0-D3(BJ)": 2.4, "r²SCAN-D4": 1.8}], "agreement": {"margin": 0.5, "all methods": {"on_each_member's_sign": {"agree": 1, "disagree": 1}, "on_each_pair's_order": {"agree": 1, "disagree": 0}}, "PBE0-D3(BJ) against ωB97M-V": {"on_each_member's_sign": {"agree": 1, "disagree": 0, "too_close_to_tell": 1}, "on_each_pair's_order": {"agree": 1, "disagree": 0}, "mean_difference": -0.8, "mean_absolute_difference_as_percent_of_the_mean_size": 41.0, "mean_absolute_difference_in_changes_between_members_as_percent_of_their_mean_size": 0.0}, "r²SCAN-D4 against ωB97M-V": {"on_each_member's_sign": {"agree": 1, "disagree": 1}, "on_each_pair's_order": {"agree": 1, "disagree": 0}, "mean_difference": -1.65, "mean_absolute_difference_as_percent_of_the_mean_size": 84.6, "mean_absolute_difference_in_changes_between_members_as_percent_of_their_mean_size": 20.0}}}, {"quantity": "log₁₀ K of exchange, with no outer waters", "methods_and_checks": ["Single points in def2-TZVPD and SMD water, with any CCSD(T) in a local approximation (DLPNO) and near its basis limit, on B3LYP-D4's structures and vibrations of the lowest forms that a learned potential proposed, at 25 °C. Each species' form was chosen by ωB97M-V, allowing for outer waters, and so needn't be its lowest without them, or in another method. We found too few measured constants of this sort to check it. As a rough guide, this is the check of our binding constants. Against 553 binding constants that were measured, or follow from measured constants, ωB97M-V's values with no outer waters were 9.3 powers of ten off on average (185% of their mean size), with a mean error of +9.3."], "members": [{"member": "n = 1", "note": "[Sn(OH)₄(H₂O)₂] + H₄SiO₄ ⇌ [Sn(H₃SiO₄)(OH)₃(H₂O)₂] + H₂O.", "ωB97M-V": 1.7, "PBE0-D3(BJ)": 2.1, "r²SCAN-D4": 2.0, "LC-ωPBE-D3(BJ)": 2.1, "CCSD(T)": 1.8}, {"member": "n = 2", "note": "[Sn(H₃SiO₄)(OH)₃(H₂O)₂] + H₄SiO₄ ⇌ [Sn(H₃SiO₄)₂(OH)₂(H₂O)₂] + H₂O.", "ωB97M-V": 2.9, "PBE0-D3(BJ)": 3.4, "r²SCAN-D4": 3.1, "LC-ωPBE-D3(BJ)": 3.6}], "agreement": {"margin": 0.5, "all methods": {"on_each_member's_sign": {"agree": 2, "disagree": 0}, "on_each_pair's_order": {"agree": 1, "disagree": 0}}, "PBE0-D3(BJ) against ωB97M-V": {"on_each_member's_sign": {"agree": 2, "disagree": 0}, "on_each_pair's_order": {"agree": 1, "disagree": 0}, "mean_difference": 0.45, "mean_absolute_difference_as_percent_of_the_mean_size": 19.6, "mean_absolute_difference_in_changes_between_members_as_percent_of_their_mean_size": 8.3}, "r²SCAN-D4 against ωB97M-V": {"on_each_member's_sign": {"agree": 2, "disagree": 0}, "on_each_pair's_order": {"agree": 1, "disagree": 0}, "mean_difference": 0.25, "mean_absolute_difference_as_percent_of_the_mean_size": 10.9, "mean_absolute_difference_in_changes_between_members_as_percent_of_their_mean_size": 8.3}, "LC-ωPBE-D3(BJ) against ωB97M-V": {"on_each_member's_sign": {"agree": 2, "disagree": 0}, "on_each_pair's_order": {"agree": 1, "disagree": 0}, "mean_difference": 0.55, "mean_absolute_difference_as_percent_of_the_mean_size": 23.9, "mean_absolute_difference_in_changes_between_members_as_percent_of_their_mean_size": 25.0}}}, {"quantity": "the product's shortest bond from the centre to that ligand, in Å", "methods_and_checks": ["B3LYP-D4 in C-PCM water, with no outer waters. Each species' form was chosen by ωB97M-V, allowing for outer waters, and so needn't be its lowest without them, or in another method."], "members": [{"member": "n = 1", "note": "In [Sn(H₃SiO₄)(OH)₃(H₂O)₂].", "B3LYP-D4": 2.033}, {"member": "n = 2", "note": "In [Sn(H₃SiO₄)₂(OH)₂(H₂O)₂].", "B3LYP-D4": 2.026}]}]}